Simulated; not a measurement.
{"material": "amorphous SiO₂/largely crystalline HfO₂ with an oxide layer of Y", "family": "dipole layers between amorphous silica and largely crystalline hafnia", "design": {"dopant": "Y", "codopant": null, "share": 50}, "added_cations_1e14_per_cm2": {"Y": 7.26}, "method": "Learned potentials made this structure. NEP89 quenched the two films, and PET-MAD relaxed them, and then, with every mass set to 25 u, melted the middle of the stack at 5000 K, held it at 3200 K for 4.5 ps, cooled it to 1400 K in 9 ps and then to 100 K, and relaxed it. r²SCAN at 500 eV (PAW, Γ point, dipole correction) then relaxed it for up to 12 steps, towards 0.12 eV/Å. Atoms tagged 0 stayed where the potentials put them, and those tagged 2 moved as one body. The undoped stacks' and crystalline oxides' values were calculated beforehand in the DFT code, with the same PAW files. A threshold shift is the vacuum step of a blank, which is the same stack with a layer of HfO₂, less this stack's.", "check_against_measurements": "This method missed its check: for six elements, differences between mean shifts were 0.32 V off, where 0.25 was allowed and predicting no change gives 0.44. That supports a large change's direction, and not its size. The other quantities are unchecked. Measured with Y alone, in other stacks: −0.14 V for 0.1 nm of its oxide, and −0.22 V for 0.7 nm (Zheng et al., IEEE Transactions on Electron Devices, 2022).", "limits": "There is no silicon channel, gate metal or fixed charge, and the layer was put at the interface by hand. The potentials have no explicit long-range electrostatics. PET-MAD's energies favour large dipoles more than r²SCAN's do, so it probably exaggerates differences between layers. The slab's free faces can set its gap. The melt's height is fixed by an assumed volume for each oxide, which the added thickness mostly repeats.", "note": "This is one small glass. Its step scatters from glass to glass by 0.6 to 1.2 V, depending on the layer, so only the mean of many is a prediction. A state's shares are as the DFT code divides it among the atoms, and another division would give other shares.", "zero_of_the_shifts": "The blank only adds HfO₂ to HfO₂, which should shift nothing, yet its vacuum step lies 0.26 ± 0.05 V from that of the stack with no layer, for an unknown cause. So the zero of these shifts is unsure by about that much, and those from the blank were mostly more negative than the measured ones.", "threshold_shift_of_all_cells_V": {"mean": -0.468, "standard_error": 0.07, "cells": 128, "mean_from_the_stack_with_no_layer": -0.203}, "r2SCAN": {"vacuum_step_hafnia_less_silica_eV": -1.905, "slab_gap_eV": 4.239, "highest_filled_state_shares": {"Si": 0.03, "O": 0.95, "Hf": 0.01, "Y": 0.01}, "lowest_empty_state_shares": {"Si": 0.0, "O": 0.42, "Hf": 0.5, "Y": 0.08}, "threshold_shift_V": -0.116, "largest_force_left_eV_per_angstrom": 0.093, "dopants": {"Y": {"effective_coordination_number": 5.31, "oxygen_bond_angstrom": 2.261, "share_of_its_oxygens_on_Si": 0.55, "share_of_its_oxygens_on_Hf": 0.64}}, "Si_O_Si_bridges": 39, "oxygens_on_one_Si": 18, "O_O_bonds": 0}, "structure_from_the_learned_potentials": {"cell_angstrom": [10.5, 10.5, 29.0], "elements": "Si O Si O Si O Si Si O O O Si O Si O O O Si O O O O Si O Si O O O O Si O O O O O O Si Si Si Si Si O O O O O Si O O O O O O O O O Si O O O Si Si O O O Si O Si O O Si Si O O Hf Hf O O Hf O Hf O O O O Hf Hf O Hf O Hf O O Hf O O O O O Hf O Hf O O O O Hf O O O O Hf O O Hf O O Hf Hf O O Hf O Hf Hf O Hf O O O Hf O O O Hf O O O O O O Hf Hf O Y O Y O O O O Y O O O Y O Y O O Y Y O Y", "tags": "01010000111111011111110110011001001011101000011110000010000101001101001012122112212112211222111221112121111122121111221112221212122122122212122211111111111111111111", "positions_angstrom": [[3.743, 9.258, 7.184], [4.023, 0.8, 10.415], [0.996, 9.025, 6.342], [0.534, 2.208, 14.554], [5.669, 6.847, 7.35], [3.729, 0.395, 7.397], [1.188, 6.043, 6.023], [9.689, 3.949, 5.792], [1.129, 7.514, 10.038], [1.564, 6.708, 13.7], [5.629, 2.777, 10.864], [8.678, 1.384, 9.3], [2.223, 5.338, 11.635], [1.638, 4.046, 10.787], [6.398, 7.084, 8.775], [4.17, 5.976, 13.497], [4.784, 10.249, 14.521], [2.638, 5.565, 13.223], [0.48, 4.503, 9.734], [8.926, 0.249, 10.456], [2.212, 4.117, 13.899], [2.931, 0.8, 12.764], [3.985, 4.706, 6.144], [6.743, 7.048, 13.346], [3.33, 0.584, 14.39], [5.349, 4.508, 5.219], [6.988, 3.467, 7.052], [8.366, 2.698, 10.239], [2.106, 10.176, 14.969], [10.188, 5.199, 8.457], [9.614, 4.097, 7.419], [10.264, 9.861, 12.573], [8.946, 6.193, 8.742], [3.477, 3.138, 6.383], [0.921, 3.038, 11.872], [4.702, 2.614, 8.464], [4.158, 6.384, 16.507], [7.978, 7.476, 12.388], [4.317, 2.368, 10.024], [4.295, 1.884, 7.08], [7.075, 3.569, 10.855], [2.595, 9.152, 6.035], [4.532, 5.652, 7.395], [8.241, 4.316, 5.086], [0.747, 9.041, 7.953], [2.942, 3.247, 10.234], [0.777, 3.363, 13.446], [7.841, 6.843, 10.94], [9.482, 7.158, 12.928], [8.18, 1.117, 6.048], [0.695, 7.567, 5.676], [9.844, 1.242, 8.057], [0.072, 10.287, 5.854], [0.232, 5.026, 5.205], [3.509, 8.91, 12.029], [2.716, 5.594, 5.619], [6.854, 4.629, 5.901], [5.634, 1.477, 6.268], [7.288, 1.22, 8.459], [3.515, 1.967, 15.173], [9.772, 1.103, 6.406], [8.78, 10.328, 12.03], [5.046, 8.304, 6.847], [3.22, 8.6, 8.577], [6.91, 4.736, 9.728], [7.524, 6.198, 9.529], [6.85, 6.189, 6.411], [1.72, 8.75, 9.226], [0.929, 5.877, 7.634], [10.278, 2.436, 5.608], [3.12, 10.387, 11.413], [7.044, 1.832, 6.963], [6.772, 9.296, 18.369], [3.008, 3.119, 21.901], [5.34, 1.691, 18.444], [1.759, 6.611, 23.487], [5.862, 4.866, 23.911], [4.586, 7.831, 15.87], [3.006, 10.023, 19.776], [0.613, 4.862, 23.914], [1.76, 3.114, 23.487], [9.387, 9.974, 18.191], [8.257, 3.113, 21.902], [4.016, 3.259, 18.114], [4.137, 6.604, 18.158], [9.671, 8.361, 22.383], [7.009, 3.114, 23.488], [4.23, 8.38, 20.335], [2.757, 3.134, 19.702], [0.615, 8.362, 23.908], [4.422, 8.366, 22.383], [5.536, 10.115, 22.098], [9.515, 4.746, 20.19], [5.64, 5.07, 18.593], [9.363, 1.384, 20.195], [0.614, 1.364, 23.91], [8.256, 6.617, 21.901], [6.879, 1.319, 19.72], [9.291, 3.213, 18.074], [5.485, 9.485, 16.83], [3.056, 4.867, 23.859], [8.299, 6.433, 19.802], [0.285, 6.61, 22.098], [4.234, 4.881, 20.203], [10.105, 4.423, 13.739], [1.867, 8.439, 19.363], [8.103, 10.11, 19.718], [8.903, 8.324, 20.286], [0.287, 3.114, 22.097], [3.006, 10.113, 21.9], [6.974, 6.609, 18.316], [9.672, 4.862, 22.384], [1.752, 5.113, 19.533], [9.65, 6.557, 18.255], [7.208, 0.915, 14.998], [0.286, 4.877, 16.294], [8.306, 1.367, 23.859], [1.758, 10.112, 23.485], [10.145, 6.307, 14.761], [1.767, 1.173, 19.686], [7.13, 2.904, 14.957], [9.672, 1.364, 22.384], [5.864, 1.364, 23.913], [7.008, 6.615, 23.486], [8.005, 3.103, 19.747], [3.056, 8.364, 23.858], [2.945, 6.821, 19.799], [3.056, 1.366, 23.852], [4.114, 10.392, 18.118], [8.303, 4.865, 23.856], [4.422, 4.865, 22.384], [6.972, 4.841, 20.156], [8.307, 8.364, 23.859], [8.256, 10.115, 21.902], [0.143, 4.816, 18.324], [5.536, 3.114, 22.099], [3.007, 6.614, 21.901], [5.865, 8.367, 23.91], [5.988, 0.956, 16.688], [0.283, 10.113, 22.098], [1.423, 3.081, 18.015], [4.424, 1.364, 22.382], [7.01, 10.114, 23.488], [5.535, 6.616, 22.096], [8.504, 8.19, 17.071], [5.346, 5.265, 16.37], [6.479, 4.922, 14.196], [7.116, 9.319, 15.629], [8.222, 0.808, 13.197], [4.205, 1.542, 20.212], [8.98, 1.089, 15.894], [4.866, 8.166, 13.611], [8.34, 5.623, 15.292], [6.595, 3.318, 18.213], [1.814, 9.922, 10.46], [9.149, 3.385, 15.624], [10.02, 8.213, 15.494], [0.015, 10.397, 14.706], [7.755, 9.069, 12.136], [2.77, 5.763, 16.101], [0.993, 8.065, 12.023], [2.581, 3.596, 16.155], [7.235, 4.157, 12.327], [0.047, 1.301, 18.388]]}, "structure_after_r2SCAN": {"cell_angstrom": [10.5, 10.5, 29.0], "elements": "Si O Si O Si O Si Si O O O Si O Si O O O Si O O O O Si O Si O O O O Si O O O O O O Si Si Si Si Si O O O O O Si O O O O O O O O O Si O O O Si Si O O O Si O Si O O Si Si O O Hf Hf O O Hf O Hf O O O O Hf Hf O Hf O Hf O O Hf O O O O O Hf O Hf O O O O Hf O O O O Hf O O Hf O O Hf Hf O O Hf O Hf Hf O Hf O O O Hf O O O Hf O O O O O O Hf Hf O Y O Y O O O O Y O O O Y O Y O O Y Y O Y", "tags": "01010000111111011111110110011001001011101000011110000010000101001101001012122112212112211222111221112121111122121111221112221212122122122212122211111111111111111111", "positions_angstrom": [[3.743, 9.258, 7.184], [4.062, 0.79, 10.387], [0.996, 9.025, 6.342], [0.563, 2.273, 14.495], [5.669, 6.847, 7.35], [3.729, 0.395, 7.397], [1.188, 6.043, 6.023], [9.689, 3.949, 5.792], [1.142, 7.524, 10.026], [1.609, 6.715, 13.611], [5.661, 2.76, 10.858], [8.684, 1.398, 9.276], [2.242, 5.34, 11.546], [1.662, 4.035, 10.727], [6.398, 7.084, 8.775], [4.214, 5.994, 13.356], [4.709, 10.228, 14.416], [2.679, 5.573, 13.122], [0.486, 4.481, 9.702], [8.931, 0.257, 10.413], [2.257, 4.113, 13.769], [2.874, 0.805, 12.69], [3.985, 4.706, 6.144], [6.799, 7.074, 13.316], [3.275, 0.578, 14.305], [5.349, 4.508, 5.219], [6.988, 3.467, 7.052], [8.39, 2.713, 10.211], [2.055, 10.177, 14.897], [10.188, 5.199, 8.457], [9.614, 4.097, 7.419], [10.293, 9.866, 12.495], [8.946, 6.193, 8.742], [3.477, 3.138, 6.383], [0.934, 3.01, 11.788], [4.702, 2.614, 8.464], [4.125, 6.387, 16.308], [8.009, 7.504, 12.336], [4.346, 2.361, 10.018], [4.295, 1.884, 7.08], [7.096, 3.572, 10.817], [2.595, 9.152, 6.035], [4.532, 5.652, 7.395], [8.241, 4.316, 5.086], [0.747, 9.041, 7.953], [2.971, 3.228, 10.214], [0.804, 3.388, 13.344], [7.812, 6.846, 10.915], [9.521, 7.182, 12.833], [8.18, 1.117, 6.048], [0.695, 7.567, 5.676], [9.844, 1.242, 8.057], [0.072, 10.287, 5.854], [0.232, 5.026, 5.205], [3.503, 8.925, 11.944], [2.716, 5.594, 5.619], [6.854, 4.629, 5.901], [5.634, 1.477, 6.268], [7.288, 1.22, 8.459], [3.476, 1.953, 15.091], [9.772, 1.103, 6.406], [8.813, 10.34, 11.974], [5.046, 8.304, 6.847], [3.22, 8.6, 8.577], [6.903, 4.727, 9.688], [7.519, 6.189, 9.51], [6.85, 6.189, 6.411], [1.723, 8.756, 9.21], [0.929, 5.877, 7.634], [10.278, 2.436, 5.608], [3.108, 10.402, 11.345], [7.044, 1.832, 6.963], [6.69, 9.301, 18.183], [2.874, 3.148, 21.684], [5.241, 1.716, 18.245], [1.625, 6.64, 23.27], [5.728, 4.895, 23.694], [4.575, 7.829, 15.689], [2.899, 10.035, 19.541], [0.478, 4.891, 23.697], [1.625, 3.142, 23.27], [9.288, 9.981, 17.995], [8.123, 3.142, 21.685], [3.908, 3.273, 17.924], [4.05, 6.609, 17.951], [9.537, 8.39, 22.166], [6.875, 3.143, 23.271], [4.126, 8.405, 20.122], [2.65, 3.136, 19.5], [0.481, 8.391, 23.691], [4.287, 8.394, 22.166], [5.402, 10.144, 21.881], [9.411, 4.774, 20.0], [5.558, 5.096, 18.415], [9.255, 1.418, 19.971], [0.48, 1.393, 23.693], [8.122, 6.646, 21.684], [6.772, 1.339, 19.518], [9.189, 3.274, 17.875], [5.42, 9.514, 16.635], [2.921, 4.896, 23.643], [8.201, 6.468, 19.591], [0.151, 6.639, 21.881], [4.138, 4.909, 20.003], [10.151, 4.475, 13.603], [1.788, 8.447, 19.098], [8.006, 10.133, 19.508], [8.809, 8.351, 20.078], [0.153, 3.143, 21.88], [2.872, 10.142, 21.683], [6.879, 6.644, 18.122], [9.538, 4.891, 22.167], [1.663, 5.146, 19.359], [9.561, 6.58, 18.066], [7.257, 0.972, 14.931], [0.302, 4.933, 16.16], [8.172, 1.396, 23.642], [1.624, 10.141, 23.268], [10.187, 6.348, 14.659], [1.658, 1.159, 19.423], [7.137, 2.945, 14.86], [9.538, 1.393, 22.167], [5.73, 1.393, 23.696], [6.874, 6.644, 23.269], [7.899, 3.124, 19.537], [2.922, 8.393, 23.641], [2.855, 6.847, 19.581], [2.922, 1.395, 23.636], [4.044, 10.408, 17.906], [8.169, 4.894, 23.639], [4.287, 4.894, 22.167], [6.881, 4.871, 19.962], [8.173, 8.393, 23.643], [8.122, 10.144, 21.685], [0.056, 4.847, 18.175], [5.401, 3.143, 21.882], [2.872, 6.643, 21.684], [5.73, 8.396, 23.693], [5.959, 0.98, 16.529], [0.149, 10.142, 21.881], [1.308, 3.113, 17.865], [4.29, 1.393, 22.165], [6.876, 10.143, 23.272], [5.401, 6.645, 21.879], [8.44, 8.198, 16.877], [5.321, 5.278, 16.204], [6.477, 4.954, 14.103], [7.084, 9.368, 15.455], [8.308, 0.832, 13.154], [4.087, 1.558, 20.004], [9.012, 1.159, 15.84], [4.916, 8.187, 13.462], [8.376, 5.661, 15.182], [6.488, 3.341, 18.032], [1.804, 9.962, 10.398], [9.164, 3.461, 15.469], [10.017, 8.258, 15.358], [-0.013, 10.43, 14.608], [7.77, 9.098, 12.089], [2.76, 5.752, 15.864], [1.035, 8.099, 11.99], [2.503, 3.594, 16.018], [7.281, 4.179, 12.273], [-0.089, 1.325, 18.132]]}, "run_times": ["melt and quench of 2 cells with the learned potential PET-MAD, 64 runs (164 atoms): 2,638 to 8,267 s each on 4 vCPUs (AMD EPYC, Intel Xeon).", "r²SCAN relaxation, 128 runs (164 atoms): 107 to 719 s each on 16 vCPUs (AMD EPYC, Intel Xeon).", "HSE06 single point, 4 runs (164 atoms): 399 to 619 s each on 16 vCPUs (AMD EPYC, Intel Xeon)."]}